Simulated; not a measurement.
{"formula": "Ru2Rh", "space_group": "Cmcm", "property": "orbital make-up of the electronic states", "method": {"name": "r²SCAN, with Löwdin's projections of the states", "program": "our DFT code", "known_error": "In our tests on 61 crystals, our DFT code and VASP agreed within 0.05 eV on a centre and 1 point on a share nine times in ten, but another choice of orbitals often changes a share by 10 to 60% of itself, and typically moves a centre by 0.1 eV, or by 0.3 for an early metal's d and 0.7 for a metal's p."}, "notes": ["Our DFT code projects the states on free atoms' orbitals, made orthogonal by Löwdin's method, and our own script averages over energy, so counts and shares are approximate.", "A shell's centre is the mean energy of the middle 80% of its filled states, over all its element's atoms, and its marks are the means around their 10% and 90% points. Its count includes its share of the bonds, so a formally empty shell has one too.", "Energies are from the Fermi level, and states are counted down to −12 eV. A shell may have gaps between its marks, so its centre is a mean and needn't be a level. Weight in a distant band can pull a mark far out, and the centre too.", "Densities of states are of both spins, and are converged to about 5%, except beside narrow peaks and in dips. Those at the Fermi level are averaged over about 0.1 eV, so beside a steep edge they take in its tail.", "The rest of the states lies in shells that aren't named, such as most elements' outer s, or in no orbital, as between the atoms. Most metals' empty p shells aren't projected on, so their neighbours' counts and shares take in part of that weight."], "values": {"filled_shells": {"Ru 4d": {"electrons_per_atom": 7.1, "centre_eV": -3.36, "lower_mark_eV": -5.9, "upper_mark_eV": -0.9}, "Rh 4d": {"electrons_per_atom": 8.1, "centre_eV": -3.42, "lower_mark_eV": -5.8, "upper_mark_eV": -1.0}}, "states_at_the_fermi_level_per_eV_per_atom": 0.83, "mean_states_per_eV_per_atom_in_ranges_from_the_fermi_level": {"−1.5 to 0 eV": 0.9, "−0.3 to 0 eV": 0.8, "0 to 0.3 eV": 0.9, "0 to 1.5 eV": 1.34}, "shares_at_the_fermi_level_percent": {"Ru 4d": 64, "Rh 4d": 30, "the rest": 6}, "states_at_the_fermi_level_per_eV_per_atom_of_its_element": {"Ru 4d": 0.8, "Rh 4d": 0.74}}, "structure": {"cell": {"a": 2.702, "b": 14.081, "c": 4.277}, "sites": [["Ru", "4c", 0, 0.1141, 0.25], ["Ru", "4c", 0, 0.776, 0.25], ["Rh", "4c", 0, 0.4442, 0.25]], "relaxed_in": "r²SCAN", "starting_structure": "a calculated one from the Alexandria database"}, "ground_state": {"method": "r²SCAN", "program": "our DFT code", "energy_above_hull_meV_per_atom": 7, "magnetic_order": "none"}, "notes_on_the_results": {"notes": ["Within 1.5 eV of the Fermi level the density of states, per eV and atom and averaged over about 0.1 eV, is highest (1.70) at +0.75 eV. Within 1.5 eV of the Fermi level it is lowest (0.78) at −0.05 eV.", "The remaining notes are on the crystal's structure and ground state.", "The crystal lies 7 meV per atom above another structure of this formula, one from Alexandria in space group Cmcm too but with its atoms arranged differently."]}, "run_times": {"this_property": ["Our DFT code, r²SCAN single point with density of states (6 atoms, 1,352 k-points, 9,375-point k-mesh for the density of states): 32 s on 16 vCPUs (AMD EPYC)."]}}